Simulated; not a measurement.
{"formula": "KCoAu3(CN)6", "space_group": "P312", "property": "band gap and magnetic moments under pressure", "method": {"name": "r²SCAN, from cells of slightly less and more volume with the shape and atoms relaxed, at 0 K", "program": "dft", "known_error": "In our tests of r²SCAN on nine mostly stiff crystals without moments, the gap's dE/d ln V was on average 1.0 eV from the measured one and its dE/dP 7 meV per GPa, though a soft crystal's error per GPa can be many times that, and those tests say nothing of a magnet's slopes."}, "notes": ["The slopes leave out spin–orbit coupling, which can change them.", "The remaining notes are on the crystal's structure and ground state.", "r²SCAN can choose the wrong magnetic order, or give one to a crystal that really has none.", "r²SCAN puts the magnetic metals Cr, Fe and Co too low in energy beside many of their compounds, so this crystal's energy above the hull may be too high."], "caution": "Some of these results are doubtful; see the notes after them.", "values": {"gap_slope_with_pressure_meV_per_GPa": -66.8, "gap_slope_with_log_volume_eV": 1.2, "least_direct_gap_slope_with_log_volume_eV": 0.73, "log_moment_slope_with_log_volume": -0.01, "hydrostatic_bulk_modulus_GPa": 17.9}, "structure": {"cell": {"a": 6.822, "c": 7.734}, "sites": [["K", "1a", 0, 0, 0], ["Co", "1c", "1/3", "2/3", 0], ["Au", "3k", 0.8288, 0.1712, 0.5], ["C", "6l", 0.3401, 0.0128, 0.7147], ["N", "6l", 0.0855, 0.4203, 0.8388]], "relaxed_in": "r²SCAN", "starting_structure": "a measured one from the Crystallography Open Database"}, "ground_state": {"method": "r²SCAN", "program": "dft", "energy_above_hull_meV_per_atom": 235, "band_gap_eV": 1.39, "band_gap_with_spin_orbit_eV": 1.31, "magnetic_order": "ferromagnetic", "kind_of_order_is_decided_in_this_method": false}, "notes_on_the_results": {"notes": ["With 2% less and more volume (steps of 0.02 in ln V), and the shape and atoms relaxed, in the same magnetic order, the pressure changes by +0.38 and −0.34 GPa, which is a bulk modulus of 17.9 GPa. Each 1% of volume changes a by 0.67% and c by −0.35%.", "The r²SCAN gap changes by −27 meV when squeezed and by +21 meV when stretched, so dE/d ln V is 1.20 eV and dE/dP is −66.8 meV per GPa.", "The least direct gap changes by −15 meV when squeezed and by +14 meV when stretched, so its dE/d ln V is 0.73 eV and its dE/dP is −40.7 meV per GPa.", "The integral of the spin density's size, which is 0.19 μB per atom, changes by 0.00% when squeezed and by −0.02% when stretched, so d ln m/d ln V is −0.01. The net moment doesn't change.", "A slope of under 1 eV in the volume is within the method's error, so even its sign is unsure.", "The remaining notes are on the crystal's structure and ground state.", "The magnetic order is undecided, since the lowest states are too close to rank with confidence.", "Without a U, the gap in r²SCAN of a compound with moments on an open d shell can be several times too narrow."]}, "run_times": {"this_property": ["r²SCAN relaxation in a fixed cell, 5 runs (17 atoms, 150 k-points, spin-polarised): from 19 s (1 step) to 36 s (4 steps) on 16 vCPUs (AMD EPYC), summing to 2.5 min.", "r²SCAN single point with band energies, 3 runs (17 atoms, 150 k-points, bands at 34 k-points, spin-polarised): 17 to 22 s each on 16 vCPUs (AMD EPYC), summing to 59 s.", "Together these used 57 vCPU-minutes."]}}